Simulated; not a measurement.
{"material": "amorphous Si₇₈Zr₂₂ oxynitride with 76% N", "nominal_atomic_percent": {"N": 44.97, "O": 14.2, "Si": 31.85, "Zr": 8.98}, "how_its_cells_were_made": "The learned potential PET-MAD-S 1.6 cooled 6 melts of about 98 atoms (starting temperature 3900 to 4100 K) at 86 to 90 K/ps, with its pressure corrected to DFT's, to 45% of their starting temperature, and then to 300 K in a few ps. VASP, in r²SCAN+rVV10 without spin, then relaxed each glass's atoms and volume at 0 K. Springs kept the hot anions from pairing. So fast a quench leaves more disorder than a real glass has, and the composition may really crystallise or unmix.", "cell": "Number 1 of 6. One cell's values scatter about the glass's.", "atoms_in_the_cell": {"N": 44, "O": 14, "Si": 31, "Zr": 9}, "structure": {"method": "A learned potential's quench, last relaxed in r²SCAN+rVV10 by our DFT code.", "cubic_cell_side_angstrom": 10.4, "positions_angstrom": {"N": [[8.1, 9.43, 4.82], [6.53, 1.88, 7.8], [7.35, 7.07, 3.68], [8.78, 3.49, 8.99], [9.87, 8.86, 10.08], [1.82, 9.12, 1.01], [9.44, 6.26, 5.14], [1.42, 0.03, 8.81], [4.27, 3.54, 7.39], [1.91, 7.65, 9.11], [7.67, 4.58, 7.03], [5.58, 8.81, 8.65], [6.74, 7.48, 6.33], [4.46, 10.31, 0.29], [5.0, 5.41, 5.87], [1.09, 1.92, 6.48], [1.35, 7.21, 6.17], [8.06, 10.14, 9.0], [9.91, 1.42, 10.35], [10.29, 3.04, 3.86], [4.09, 5.86, 3.25], [0.42, 3.77, 0.87], [4.21, 7.47, 0.42], [2.45, 8.41, 3.68], [2.0, 1.39, 0.82], [8.56, 2.07, 6.08], [3.33, 5.29, 10.1], [1.66, 2.82, 8.95], [5.76, 2.7, 5.05], [10.25, 0.48, 4.22], [10.24, 8.07, 3.23], [7.56, 1.34, 3.54], [9.1, 0.04, 1.88], [5.47, 2.2, 1.99], [0.44, 4.68, 6.94], [3.81, 0.7, 7.59], [8.5, 3.0, 1.65], [1.46, 6.57, 1.39], [9.43, 5.53, 2.43], [3.3, 3.46, 4.73], [4.6, 2.46, 9.8], [3.7, 8.29, 6.75], [5.12, 8.48, 4.04], [5.55, 6.04, 8.62]], "O": [[6.44, 8.46, 0.98], [5.9, 9.94, 6.3], [1.55, 9.82, 6.21], [5.97, 5.5, 0.94], [9.42, 8.92, 7.15], [2.8, 3.52, 2.32], [3.84, 0.38, 4.88], [7.82, 3.97, 4.07], [9.91, 5.86, 10.02], [7.03, 1.1, 0.53], [2.99, 5.85, 7.48], [1.73, 5.48, 4.36], [3.47, 0.18, 2.61], [7.98, 7.29, 8.64]], "Si": [[5.24, 8.82, 10.36], [2.62, 6.81, 0.09], [9.4, 3.08, 0.12], [4.5, 5.24, 7.53], [7.17, 1.94, 1.98], [9.13, 3.96, 3.01], [1.12, 9.01, 9.79], [8.68, 0.01, 3.55], [8.91, 8.71, 8.69], [4.62, 3.74, 5.71], [2.06, 0.53, 7.22], [7.38, 2.47, 4.78], [7.78, 3.01, 7.65], [2.43, 7.41, 7.49], [4.64, 9.57, 7.32], [8.9, 10.36, 0.14], [9.11, 6.83, 3.52], [1.12, 1.41, 9.72], [5.35, 1.4, 0.47], [2.96, 4.61, 3.52], [0.6, 5.77, 5.61], [6.71, 8.4, 4.85], [1.34, 8.05, 2.38], [1.22, 3.3, 7.43], [10.23, 1.92, 5.19], [4.81, 2.09, 8.14], [2.95, 10.4, 1.07], [3.73, 9.51, 3.89], [0.14, 5.47, 1.09], [6.4, 7.43, 7.99], [4.92, 5.93, 10.22]], "Zr": [[4.25, 1.96, 3.69], [7.62, 0.17, 7.01], [5.66, 6.99, 2.34], [0.1, 8.81, 5.31], [9.2, 5.39, 8.22], [2.89, 3.4, 0.27], [3.44, 6.97, 4.96], [0.19, 1.61, 2.18], [7.12, 5.64, 5.42]]}}, "density": {"method": "The volume that VASP's r²SCAN+rVV10 gave after the learned potential's quench.", "known_error": "It was 4% from the measured density (root mean square) in 45 oxide glasses and dense films.", "g_per_cm3": 3.74}, "thermal_conductivity": {"method": "Calculated by the harmonic theory of Allen and Feldman, in r²SCAN+rVV10 without spin, by our plane-wave PAW DFT code. That relaxed the cell's atoms again at its volume, to 0.003 eV/Å, and found its force constants by perturbation theory, at 500 eV and Γ. They were interpolated to 4×4×4 wavevectors, with the long-ranged forces of the Born charges. A mode's diffusivity sums its couplings to the others by the heat flux, and we gave that sum's delta function a Gaussian's standard deviation of 1.7 meV, which is four spacings of the lower half of the modes. The modes have Bose–Einstein statistics, and the structure is frozen at every temperature. Anharmonicity, the long free paths of sound waves, any electrons' heat and a film's interfaces are left out.", "known_error": "It usually reads low, and it failed its check on films. For about 55 bulk oxide glasses at room temperature, it gave a median 0.8 of the measured value, and 0.65 to 1.1 for eight in ten. About a quarter of those were measured as diffusivities, which we multiplied by our own heat capacities. For 19 oxide and nitride films the median was 0.8 too, but that range was 0.5 to 1.6, and it predicted the changes between one laboratory's films no better than assuming none. In–Zn and In–Ga–Zn oxides read 0.45 to 0.75, and no oxide of Hf or Zr could be checked. Other temperatures are nearly unchecked, and the cold values can be much lower still, as Si₃N₄'s was at 100 K.", "at_300_k_w_per_m_k": 1.04, "along_x_y_and_z_at_300_k_w_per_m_k": [0.936, 0.998, 1.2], "by_temperature_w_per_m_k": {"100 K": 0.406, "150 K": 0.632, "200 K": 0.809, "250 K": 0.942, "300 K": 1.04, "400 K": 1.18, "500 K": 1.26, "600 K": 1.32}}, "dielectric_response": {"method": "Perturbation theory in r²SCAN+rVV10 by our DFT code, on a shifted 2×2×2 mesh, with the ions' part from the harmonic modes at Γ. One soft mode can dominate that part in a cell.", "known_error": "These weren't themselves checked against measurements. In 356 oxide cells both constants were a median 2% above those of a method in VASP, whose static constant erred by about 25% against measured oxides. That one was 1.6 to 1.8 times too high for five of nine films with much La or Zr, and only 0.4 to 0.6 of the four highest measured constants, those of Nb₂O₅, SrTa₂O₆, LaLuO₃ and a bismuth borate.", "electronic_dielectric_constant": 4.61, "static_dielectric_constant": 12.5, "mean_born_charges_e": {"N": -2.61, "O": -2.25, "Si": 3.37, "Zr": 4.66}}, "run_times": ["r²SCAN+rVV10 relaxation, perturbation theory with a field and Allen–Feldman sums in our DFT code (98 atoms): 366 s on 16 vCPUs (AMD EPYC)."]}